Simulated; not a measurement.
{"formula": "RbBe2P3O10", "space_group": "C2/c", "property": "Bader charges", "method": {"name": "r²SCAN, with Bader's analysis of the density", "program": "our DFT code", "known_error": "In our tests on over 100 crystals, our DFT code's and VASP's mean charges of an element differed by 0.01 e in the median, and by about 0.3 e at most, in perchlorates, where our DFT code's match a calculation with all the electrons."}, "notes": ["A Bader charge is not an oxidation state: in a salt it's usually smaller, and in an alloy it also counts how the atoms share the space.", "Our own script averages the atoms' charges, and gives any maximum of the density on a bond between two like atoms of a non-metal or metalloid to those atoms.", "The remaining notes are on the crystal's structure and ground state.", "The gap in r²SCAN is typically 20 to 30% too narrow, by our tests."], "values": {"mean_charges_e": {"Rb": 0.92, "Be": 1.78, "P": 3.89, "O": -1.61}, "mean_basin_volumes_Å3": {"Rb": 27.3, "Be": 1.4, "P": 2.8, "O": 16.9}}, "structure": {"cell": {"a": 12.213, "b": 8.715, "c": 8.956, "beta": 117.4}, "sites": [["Rb", "4e", 0, 0.2001, 0.25], ["Be", "8f", 0.2438, 0.0438, 0.0623], ["P", "4e", 0, 0.6188, 0.25], ["P", "8f", 0.1828, 0.1849, 0.7467], ["O", "8f", 0.0486, 0.2709, 0.6523], ["O", "8f", 0.106, 0.4727, 0.8763], ["O", "8f", 0.1707, 0.0675, 0.8625], ["O", "8f", 0.1955, 0.115, 0.6018], ["O", "8f", 0.2246, 0.1893, 0.1629]], "relaxed_in": "r²SCAN", "starting_structure": "a measured one from the Crystallography Open Database"}, "ground_state": {"method": "r²SCAN", "program": "our DFT code", "energy_above_hull_meV_per_atom": 0, "magnetic_order": "none"}, "run_times": {"this_property": ["Our DFT code, r²SCAN single point with Bader charges (32 atoms, 100 k-points): 22 s on 16 vCPUs (AMD EPYC)."]}}